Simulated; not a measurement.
{"formula": "La2SeS", "space_group": "Pmmn", "property": "relaxed structure and formation energy", "method": {"name": "r²SCAN+rVV10", "program": "dft"}, "notes": ["A learned potential took the relaxation's first steps, and DFT finished it. No distortion of lower symmetry was looked for, except any that an order of spins or orbitals brings, so the crystal may be unstable against one.", "The hull is built from a list of measured and predicted phases of these elements, in the same method. Most of those were relaxed by a learned potential and then loosely by DFT, which in a few left the potential's cell as it was.", "The states at the Fermi level are averaged over about 0.1 eV.", "A label such as La1 counts that element's sites, in the structure's order.", "The formation energy is relative to double hcp La, trigonal Se and orthorhombic S₈."], "structure": {"origin_choice": 2, "cell": {"a": 4.211, "b": 5.979, "c": 8.473}, "sites": [["La", "2a", 0.25, 0.25, 0.1149], ["La", "2a", 0.25, 0.25, 0.6366], ["Se", "2b", 0.25, 0.75, 0.6244], ["S", "2b", 0.25, 0.75, 0.1242]], "relaxed_in": "r²SCAN+rVV10", "before_relaxation": {"source": "a calculated one from the Alexandria database", "space_group": "Pmmn", "origin_choice": 2, "cell": {"a": 4.213, "b": 6.001, "c": 8.519}, "sites": [["La", "2a", 0.25, 0.25, 0.1154], ["La", "2a", 0.25, 0.25, 0.6367], ["Se", "2b", 0.25, 0.75, 0.6243], ["S", "2b", 0.25, 0.75, 0.1238]]}}, "values": {"formation_energy_eV_per_atom": -2.364, "energy_above_hull_meV_per_atom": 9, "cohesive_energy_eV_per_atom": 5.92, "band_gap_eV": 0.0, "states_at_fermi_level_per_eV_per_atom": 0.59, "unenhanced_sommerfeld_coefficient_mJ_per_K2_per_mol_of_atoms": 1.38, "density_g_per_cm3": 6.05, "volume_Å3_per_atom": 26.66, "magnetic_order": "none", "dimensions_of_bonding": 3, "is_polar": false, "nearest_neighbours_Å": {"La–S": 2.92, "La–Se": 2.99}, "neighbours": {"La1": "4 S (2 at 2.92 and 2 at 2.99 Å) and 2 Se at 3.05 Å [LaS₄Se₂ octahedron]", "La2": "2 S at 2.92 Å and 4 Se (2 at 2.99 and 2 at 3.05 Å) [LaS₂Se₄ octahedron]", "Se": "6 La (2 at 2.99 and 4 at 3.05 Å)", "S": "6 La (4 at 2.92 and 2 at 2.99 Å)"}, "lowest_mixture_of_other_formulas": [{"formula": "LaS", "space_group": "Fm-3m", "share_of_atoms": 0.5, "formation_energy_eV_per_atom": -2.466, "structure_is_from": "the Materials Project"}, {"formula": "LaSe", "space_group": "Fm-3m", "share_of_atoms": 0.5, "formation_energy_eV_per_atom": -2.274, "structure_is_from": "the Materials Project"}], "energy_above_that_mixture_meV_per_atom": 6}, "notes_on_the_results": {"notes": ["Through its 2 Se and 4 S, La1 shares edges with 12 La, and corners with 6 La (La–S/Se–La 177 to 180°). Through its 4 Se and 2 S, La2 shares edges with 12 La, and corners with 6 La (La–S/Se–La 176 to 180°).", "The crystal lies 9 meV per atom above another structure of this formula, one from Alexandria in space group R-3m. That structure has a formation energy of −2.372 eV per atom and 26.7 Å³ per atom, and is listed with 4 atoms in its primitive cell. On its own mesh of k-points, that structure's gap is zero in r²SCAN+rVV10.", "No lower state came from starting with parallel or opposed spins."], "on_the_method": {"known_error": "On compounds with a large volume per atom in our tests, it missed measured formation enthalpies by 0.06 eV per atom and volumes by 1.7% on average. Its competing phases and elements may have used any of our builds. Put on one zero, their energies agreed within 0.13 meV per atom in nine of ten, but about one magnetic run in fifty ended in another state."}}, "run_times": {"relaxation_and_ground_state": ["The learned potential PET-MAD, first guess at the structure, which DFT may not use (8 atoms): 10 s on 4 vCPUs (Intel Xeon).", "r²SCAN+rVV10 single point, 10 runs (8 atoms): from 8 s (168 k-points, light settings) to 21 s (144 k-points, spin-polarised, light settings) on 4 vCPUs (AMD EPYC), summing to 2.5 min.", "r²SCAN+rVV10 single point, 3 runs: from 10 s (8 atoms, 420 k-points) to 13 s (16 atoms, 105 k-points, spin-polarised, light settings) on 16 vCPUs (AMD EPYC), summing to 33 s.", "r²SCAN+rVV10 relaxation, 2 runs (8 atoms): 11 s (200 k-points, 5 steps) and 12 s (420 k-points, 4 steps) on 16 vCPUs (AMD EPYC).", "r²SCAN+rVV10 single point with band energies (8 atoms, 210 k-points, bands at 204 k-points): 11 s on 16 vCPUs (AMD EPYC).", "Together these used 29 vCPU-minutes."]}}